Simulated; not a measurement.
{"formula": "Na2Sb4O7", "space_group": "C2/c", "property": "phonon spectrum", "method": {"name": "harmonic phonons by finite displacements in r²SCAN", "program": "The DFT code for the forces and phonopy 4.13 for the interpolation, with our own scripts for the force constants and sums", "known_error": "In our tests of r²SCAN on insulators without moments, the highest optical frequency at Γ, without any longitudinal shift, was typically 1.3% from the measured one (91 crystals) and the entropy at 298 K 1.2% (62), with nine in ten within about 6 and 4%, but one soft polar mode was 30% too low."}, "notes": ["The force constants are from frozen waves at 6 distinct wavevectors, on a superlattice that is at least 11 Å across.", "The LO–TO splitting is from Born charges and ε∞ found by perturbation theory with r²SCAN.", "The optical frequencies at Γ are without the shift of the longitudinal modes.", "The sums over the modes are given whether or not the crystal survives to each temperature, and leave out anharmonicity and thermal expansion.", "An instability between the calculated wavevectors could be missed, as could a weak one to a uniform strain.", "The Debye temperature is that of a Debye spectrum with the same mean frequency, and can lie far from the usual one, which rests on the sound waves.", "The dispersion's lines are in the reciprocal axes of the conventional cell, and run from Γ up to the wave that doubles the primitive cell. A point with * is interpolated, which is least sure for the lowest branches, and can make a real mode imaginary. At ζ = 0 the longitudinal modes have their shift for that direction.", "Wavevectors q are in the reciprocal axes of the conventional cell. After ≡ comes the shortest equivalent one.", "The values leave out spin–orbit coupling.", "The remaining notes are on the crystal's structure and ground state.", "The gap in r²SCAN is typically 20 to 30% too narrow, by our tests."], "values": {"has_imaginary_modes": false, "highest_frequency_cm-1": 728, "optical_frequencies_at_gamma_cm-1": [36, 44, 56, 57, 68, 72, 78, 84, 90, 98, 100, 113, 118, 119, 120, 126, 127, 135, 135, 139, 147, 160, 169, 178, 180, 189, 192, 203, 206, 214, 222, 223, 228, 231, 234, 239, 243, 253, 257, 258, 260, 268, 276, 283, 291, 321, 326, 327, 367, 371, 401, 406, 407, 439, 440, 457, 464, 486, 489, 502, 514, 559, 560, 574, 584, 596, 600, 606, 622, 623, 660, 681, 692, 694, 714], "highest_longitudinal_frequency_at_gamma_cm-1": 728, "frequencies_at_zone_boundary_cm-1": {"q = (1, 0, 0) ≡ (0, 1, 0)": [18, 39, 40, 45, 47, 49, 60, 72, 72, 78, 88, 90, 93, 93, 111, 114, 117, 118, 119, 133, 137, 142, 145, 146, 151, 172, 174, 186, 190, 192, 207, 209, 209, 221, 224, 229, 230, 230, 243, 246, 249, 251, 255, 268, 270, 273, 294, 297, 318, 329, 337, 386, 397, 398, 400, 427, 437, 439, 469, 476, 489, 493, 507, 530, 557, 570, 579, 583, 583, 584, 619, 629, 656, 676, 682, 689, 694, 714], "q = (1/2, 1/2, 0)": [19, 33, 34, 40, 41, 59, 62, 68, 70, 78, 82, 92, 93, 100, 108, 108, 124, 127, 131, 132, 137, 137, 141, 145, 166, 172, 175, 181, 186, 188, 206, 208, 218, 220, 226, 226, 230, 233, 242, 242, 250, 252, 259, 262, 269, 283, 306, 315, 324, 328, 338, 339, 396, 401, 405, 412, 438, 441, 465, 474, 476, 486, 508, 514, 559, 568, 578, 581, 592, 604, 612, 629, 655, 663, 686, 690, 710, 710], "q = (1/2, 1/2, 1/2)": [37, 44, 57, 59, 66, 67, 72, 74, 78, 84, 86, 88, 90, 99, 104, 108, 112, 115, 125, 128, 129, 136, 154, 159, 163, 164, 165, 177, 183, 186, 191, 204, 209, 212, 217, 233, 238, 242, 246, 249, 258, 260, 266, 267, 285, 288, 292, 300, 302, 324, 329, 348, 387, 402, 403, 416, 443, 454, 456, 468, 474, 493, 504, 525, 564, 566, 574, 581, 592, 606, 614, 628, 662, 665, 676, 678, 703, 717], "q = (0, 0, 1/2)": [44, 44, 57, 57, 66, 66, 72, 72, 88, 88, 88, 88, 98, 98, 102, 102, 114, 114, 123, 123, 131, 131, 155, 155, 164, 164, 171, 171, 183, 183, 198, 198, 212, 212, 223, 223, 238, 238, 247, 247, 254, 254, 269, 269, 288, 288, 300, 300, 322, 322, 329, 329, 400, 400, 403, 403, 451, 451, 462, 462, 480, 480, 514, 514, 563, 563, 585, 585, 603, 603, 617, 617, 666, 666, 672, 672, 710, 710], "q = (1, 0, 1/2)": [44, 44, 52, 52, 67, 67, 72, 72, 76, 76, 87, 87, 99, 99, 107, 107, 118, 118, 124, 124, 132, 132, 155, 155, 165, 165, 176, 176, 186, 186, 192, 192, 211, 211, 223, 223, 240, 240, 247, 247, 254, 254, 269, 269, 287, 287, 297, 297, 322, 322, 332, 332, 389, 389, 415, 415, 448, 448, 453, 453, 488, 488, 512, 512, 564, 564, 585, 585, 606, 606, 611, 611, 668, 668, 674, 674, 709, 709]}, "dispersion_cm-1": {"(ζ, 0, 0)": {"ζ = 0": [0, 0, 0, 45, 49, 56, 57, 68, 72, 78, 87, 90, 98, 102, 113, 118, 119, 120, 126, 127, 135, 135, 139, 147, 160, 169, 178, 185, 189, 192, 203, 207, 214, 223, 224, 228, 231, 234, 239, 243, 253, 257, 258, 268, 269, 276, 283, 291, 326, 327, 327, 371, 375, 401, 406, 410, 439, 440, 457, 466, 486, 489, 502, 514, 559, 572, 574, 595, 596, 600, 606, 623, 660, 663, 681, 694, 708, 714], "ζ = 1/2*": [23, 27, 33, 38, 50, 52, 67, 67, 68, 77, 87, 90, 96, 99, 106, 112, 120, 125, 129, 134, 135, 136, 139, 146, 168, 169, 175, 182, 182, 189, 205, 211, 218, 219, 224, 224, 230, 234, 241, 246, 250, 252, 259, 260, 270, 272, 296, 313, 317, 328, 329, 379, 382, 399, 406, 414, 439, 440, 466, 470, 480, 485, 511, 512, 559, 570, 577, 585, 587, 604, 613, 630, 645, 672, 683, 691, 707, 713], "ζ = 1": [18, 39, 40, 45, 47, 49, 60, 72, 72, 78, 88, 90, 93, 93, 111, 114, 117, 118, 119, 133, 137, 142, 145, 146, 151, 172, 174, 186, 190, 192, 207, 209, 209, 221, 224, 229, 230, 230, 243, 246, 249, 251, 255, 268, 270, 273, 294, 297, 318, 329, 337, 386, 397, 398, 400, 427, 437, 439, 469, 476, 489, 493, 507, 530, 557, 570, 579, 583, 583, 584, 619, 629, 656, 676, 682, 689, 694, 714]}, "(0, ζ, 0)": {"ζ = 0": [0, 0, 0, 36, 45, 57, 57, 68, 72, 78, 84, 93, 98, 100, 113, 118, 119, 121, 126, 129, 135, 139, 146, 147, 160, 178, 180, 189, 192, 193, 203, 206, 214, 222, 223, 228, 231, 234, 239, 243, 253, 258, 260, 268, 268, 276, 291, 321, 326, 327, 367, 371, 396, 401, 407, 410, 439, 440, 464, 486, 489, 497, 502, 514, 559, 560, 574, 583, 596, 600, 615, 622, 660, 673, 681, 692, 694, 714], "ζ = 1/2*": [16, 22, 32, 39, 45, 50, 65, 68, 72, 79, 81, 88, 100, 103, 106, 116, 116, 123, 124, 133, 137, 140, 142, 145, 157, 176, 178, 187, 189, 194, 205, 206, 211, 222, 225, 228, 229, 232, 241, 245, 251, 257, 263, 268, 269, 271, 292, 312, 321, 328, 340, 389, 390, 401, 403, 420, 438, 439, 466, 480, 490, 494, 505, 523, 558, 565, 576, 582, 589, 595, 617, 626, 657, 677, 678, 692, 693, 714], "ζ = 1": [18, 39, 40, 45, 47, 49, 60, 72, 72, 78, 88, 90, 93, 93, 111, 114, 117, 118, 119, 133, 137, 142, 145, 146, 151, 172, 174, 186, 190, 192, 207, 209, 209, 221, 224, 229, 230, 230, 243, 246, 249, 251, 255, 268, 270, 273, 294, 297, 318, 329, 337, 386, 397, 398, 400, 427, 437, 439, 469, 476, 489, 493, 507, 530, 557, 570, 579, 583, 583, 584, 619, 629, 656, 676, 682, 689, 694, 714]}, "(0, 0, ζ)": {"ζ = 0": [0, 0, 0, 38, 45, 56, 57, 68, 72, 78, 86, 90, 98, 104, 113, 118, 119, 120, 126, 127, 135, 135, 142, 147, 160, 169, 178, 189, 192, 193, 203, 207, 214, 223, 228, 229, 231, 234, 243, 244, 253, 257, 258, 266, 268, 276, 283, 291, 327, 327, 344, 371, 401, 401, 406, 414, 439, 440, 457, 486, 489, 502, 507, 514, 559, 561, 574, 596, 600, 606, 615, 623, 628, 660, 681, 694, 702, 714], "ζ = 1/4*": [26, 34, 41, 42, 49, 67, 71, 73, 79, 82, 86, 94, 98, 98, 107, 107, 113, 120, 123, 128, 131, 139, 139, 147, 161, 173, 176, 180, 182, 194, 203, 205, 210, 221, 223, 229, 238, 241, 243, 243, 249, 256, 263, 269, 270, 274, 294, 305, 317, 330, 340, 365, 381, 402, 403, 415, 442, 447, 460, 475, 481, 485, 506, 526, 561, 562, 581, 583, 606, 611, 612, 623, 644, 661, 677, 686, 705, 714], "ζ = 1/2": [44, 44, 57, 57, 66, 66, 72, 72, 88, 88, 88, 88, 98, 98, 102, 102, 114, 114, 123, 123, 131, 131, 155, 155, 164, 164, 171, 171, 183, 183, 198, 198, 212, 212, 223, 223, 238, 238, 247, 247, 254, 254, 269, 269, 288, 288, 300, 300, 322, 322, 329, 329, 400, 400, 403, 403, 451, 451, 462, 462, 480, 480, 514, 514, 563, 563, 585, 585, 603, 603, 617, 617, 666, 666, 672, 672, 710, 710]}}, "density_of_states": {"bin_width_cm-1": 40, "percent_of_modes": [3, 9, 10, 9, 8, 9, 10, 4, 4, 3, 3, 5, 4, 1, 6, 4, 4, 4, 0]}, "mean_frequency_cm-1": 299, "mean_frequency_by_element_cm-1": {"Na": 190, "Sb": 160, "O": 408}, "debye_temperature_of_the_mean_frequency_K": 573, "widest_gap_cm-1": 26, "branch_groups": [{"branches": 56, "range_cm-1": [0, 427], "kinetic_energy_percent": {"Sb": 40, "O": 39, "Na": 21}}, {"branches": 8, "range_cm-1": [437, 531], "kinetic_energy_percent": {"O": 92}}, {"branches": 14, "range_cm-1": [557, 728], "kinetic_energy_percent": {"O": 93}}], "zero_point_energy_meV_per_atom": 55.5, "vibrational_free_energy_meV_per_atom": {"50 K": 55, "100 K": 52, "200 K": 38, "298 K": 16, "600 K": -90, "1000 K": -287}, "vibrational_entropy_J_per_K_mol_atoms": {"50 K": 3.1, "100 K": 8.4, "200 K": 17.9, "298 K": 25.4, "600 K": 40.9, "1000 K": 53.2}, "isochoric_heat_capacity_J_per_K_mol_atoms": {"50 K": 5.1, "100 K": 10.5, "200 K": 17.0, "298 K": 20.3, "600 K": 23.5, "1000 K": 24.4}, "isochoric_specific_heat_at_298_K_J_per_g_K": 0.409, "mean_on_site_force_constant_N_per_m": {"Na": 56, "Sb": 315, "O": 191}, "rms_displacement_along_one_axis_at_298_K_Å": {"Na": 0.151, "Sb": 0.116, "O": 0.132}, "rms_displacement_along_one_axis_at_0_K_Å": {"Na": 0.07, "Sb": 0.039, "O": 0.063}, "rms_displacement_by_axis_at_298_K_Å": {"Na": {"a": 0.174, "b": 0.153, "c": 0.117}, "Sb": {"a": 0.118, "b": 0.113, "c": 0.107}, "O": {"a": 0.143, "b": 0.126, "c": 0.126}}}, "structure": {"cell": {"a": 11.259, "b": 16.712, "c": 5.688, "beta": 117}, "sites": [["Na", "8f", 0.0801, 0.0931, 0.0731], ["Sb", "8f", 0.1421, 0.2453, 0.682], ["Sb", "8f", 0.214, 0.4318, 0.2758], ["O", "4e", 0, 0.8044, 0.25], ["O", "8f", 0.1357, 0.1357, 0.4932], ["O", "8f", 0.2067, 0.3158, 0.0422], ["O", "8f", 0.1935, 0.0131, 0.8996]], "relaxed_in": "r²SCAN", "starting_structure": "a measured one from the Crystallography Open Database"}, "ground_state": {"method": "r²SCAN", "program": "dft", "energy_above_hull_meV_per_atom": 0, "magnetic_order": "none"}, "notes_on_the_results": {"notes": ["The zone's boundary is listed only where a wave doubles the cell. The softest mode there has 86% of its kinetic energy on Sb and 12% on O. Sb moves furthest."]}, "run_times": {"this_property": ["r²SCAN single point, 179 runs: from 11 s (26 atoms, 48 k-points) to 45 s (52 atoms, 24 k-points) on 16 vCPUs (AMD EPYC), summing to 82 min.", "r²SCAN DFPT permittivity and Born charges with their ground state (26 atoms, 24 k-points, further k-points of its own for the field's response): 23 s on 16 vCPUs (AMD EPYC).", "phonopy, phonon spectrum and thermal properties from given force constants (26 atoms): 12 s on 4 vCPUs (AMD EPYC).", "phonopy, phonon density of states from given force constants (26 atoms): 6 s on 4 vCPUs (AMD EPYC).", "phonopy, phonon dispersion from given force constants (26 atoms): 2 s on 4 vCPUs (AMD EPYC).", "Together these used 22 vCPU-hours."]}}